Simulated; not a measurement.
{"formula": "Ba4RhSbO8", "space_group": "Cmmm", "property": "point defect", "of": {"defect": "O vacancy", "site": ["O", "4j", 0, 0.3509, 0.5]}, "method": {"name": "DD-RSH-CAM supercell at one k-point, with the atoms held where r²SCAN left them after a search in PBEsol, and corrected for its size", "program": "VASP 6.6.1, with our DFT code for the band gap and the permittivities, and pydefect 0.10.1 for the correction", "known_error": "Seven anion vacancies' levels were 0.2 eV from measured ones on average."}, "notes": ["Each charge's spin was chosen at a k-point that splits degenerate levels, and in PBEsol unless another came close there, so a higher one may be the true one."], "caution": "Some of these results are doubtful; see the notes after them.", "structure": {"cell": {"a": 5.76, "b": 13.321, "c": 5.76}, "sites": [["Ba", "4i", 0, 0.3535, 0], ["Ba", "4j", 0, 0.144, 0.5], ["Rh", "2a", 0, 0, 0], ["Sb", "2c", 0.5, 0, 0.5], ["O", "4i", 0, 0.158, 0], ["O", "4j", 0, 0.3509, 0.5], ["O", "8o", 0.2535, 0, 0.2576]], "relaxed_in": "r²SCAN", "starting_structure": "a guess, made by putting other elements into another crystal's structure, and relaxing or resizing it with learned potentials"}, "values": {"host_band_gap_eV": 3.38, "stable_charges": [2, 1, 0], "further_charges_may_be_stable": true, "transition_levels": [{"charges": "+2/+1", "above_valence_band_eV": 0.69, "below_conduction_band_eV": 2.68}, {"charges": "+1/0", "above_valence_band_eV": 1.01, "below_conduction_band_eV": 2.37}]}, "ground_state": {"method": "r²SCAN", "program": "our DFT code", "energy_above_hull_meV_per_atom": 0, "magnetic_order": "none"}, "notes_on_the_results": {"notes": ["Charges from +2 to 0 were calculated, in a supercell of 84 atoms whose images lie 11.5 Å apart. There, at one mean-value k-point, away from Γ, VASP relaxed seven defect structures with PBEsol, and then, with r²SCAN, the best at each charge that the defect held. A relaxation stops, often at its first step in the second functional, once it is predicted to gain under 4 meV more in the first or 8 meV in the second, and that gain is counted. One that runs out of steps may have up to 50 meV left. The size correction (after Kumagai and Oba) uses a static permittivity of 12.8 to 15.8 by axis. Of three sites it is on the one that is lowest at a charge of +2, by 0.05 and 0.07 eV in PBEsol. Its other charges were started only there, and on another site its levels may differ.", "VASP then ran DD-RSH-CAM on three of the defect's structures and on the perfect cell, with the atoms held. Those are the states that were stable in r²SCAN or might become so, and the hybrid hasn't tested any other charge. The valence-band top is the perfect cell's highest level, moved by r²SCAN's step from its k-point to the true top, and the gap of 3.4 eV is DD-RSH-CAM's by our DFT code. These values leave out spin–orbit coupling, which narrows the ground state's gap by 0.02 eV. DD-RSH-CAM's share of exact exchange falls from 100% at short range to 22% at long range, which is the inverse of the crystal's electronic permittivity, and is half way between at 0.3 Å. Where a band edge is made of d levels whose shell isn't full, DD-RSH-CAM's gap can be far too wide: by 1 to 3 eV in the monoxides from MnO to NiO (Liu et al., 2020, J. Phys.: Condens. Matter 32, 015502). In our tests it is 0.7 eV too wide in TiO₂, whose shell is empty, and in LiCoO₂, whose cobalt has no moment, it is 6.5 eV where HSE06 gives 4.2.", "As the Fermi level rises through the gap, the defect's charge seems to go from +2 to +1, then 0. (+2/+1) lies 0.69 eV above the valence-band top and 2.68 eV below the conduction-band bottom. (+1/0) lies 1.01 eV above the valence-band top and 2.37 eV below the conduction-band bottom. No negative state was found to be stable in the gap.", "Counting from the valence-band top, the study from r²SCAN's energies, in HSE06's gap of 1.8 eV, has no level in the gap.", "At a charge of +2, with two unpaired electrons and 75% of the atoms' spin on two Rh, its nearest Sb (at first 1.99 Å away) moves about 0.05 Å inwards. At a charge of +1, with one unpaired electron and 72% of the atoms' spin on one Sb and four O, its nearest Sb (at first 1.99 Å away) moves about 0.1 Å inwards. At a charge of 0, its nearest Sb (at first 1.99 Å away) moves about 0.1 Å inwards.", "At a charge of +1, DD-RSH-CAM leaves a force of 2.7 eV/Å, net of any in the perfect cell, on an atom, so that state might gain up to some tenths of an eV by relaxing.", "No run was made at a negative charge, since the search stops where PBEsol shows no level of the defect's own for more electrons, so such a state isn't ruled out.", "The study in r²SCAN has these doubts, which the hybrid hasn't tested. A separate search, for the crystal's doping limits, found this defect lower, with a formation energy at the valence-band top of −0.42 eV at a charge of +2, though perhaps on another site. So a stable charge or a level may be missing or wrong here.", "The remaining notes are on the crystal's structure and ground state.", "In our tests on compounds of Rh, Ir, Pd, Pt or Au with oxygen or a halogen, so narrow a gap in r²SCAN was typically 45 to 65% narrower than HSE06's, which may itself be too wide."]}, "run_times": {"this_property": ["Our DFT code, r²SCAN DFPT permittivity and Born charges with their ground state (14 atoms, 200 k-points, further k-points of its own for the field's response): 73 s on 16 vCPUs (AMD EPYC).", "Our DFT code, RPA@r²SCAN dielectric matrix at one q-point with its ground state (14 atoms, 4 k-points, 922 empty bands, 150 eV screening cutoff): 37 s on 16 vCPUs (Intel Xeon).", "Our DFT code, DD-RSH-CAM single point (14 atoms, 90 k-points): 96 s on 16 vCPUs (Intel Xeon).", "Our DFT code, DD-RSH-CAM's screened stand-in single point with band energies (14 atoms, 90 k-points, bands at 4 k-points): 2.8 min on 16 vCPUs (Intel Xeon).", "Our DFT code, r²SCAN single point (14 atoms, 48 k-points): 5 s on 4 vCPUs (AMD EPYC).", "Our DFT code, HSE06 single point with band energies (14 atoms, 90 k-points, bands at 4 k-points): 2.3 min on 16 vCPUs (Intel Xeon).", "Our DFT code, r²SCAN single point with band energies (14 atoms, 90 k-points, bands at 4 k-points): 10 s on 4 vCPUs (AMD EPYC).", "Our DFT code, r²SCAN DFPT Γ-point phonons, permittivity and Born charges with their ground state (14 atoms, 200 k-points, further k-points of its own for the field's response): 98 s on 16 vCPUs (AMD EPYC).", "pydefect, finite-size charge corrections, 10 runs: 2 to 3 s each on 4 vCPUs (AMD EPYC), summing to 21 s.", "Its runs, timed or not, include those on the perfect crystal, and the semilocal search for the defect's structures."]}}